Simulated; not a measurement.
{"formula": "C12H16MgO8", "space_group": "P2_1/c", "property": "lattice thermal conductivity", "of": {"temperature_K": 600}, "method": {"name": "the phonons' Boltzmann equation with three-phonon, four-phonon and isotope scattering, and wave-like tunnelling between branches, on forces from r²SCAN+rVV10", "program": "The DFT code, phono3py 4.13 and FourPhonon 1.3, with our own scripts for the force constants", "known_error": "In our tests near 300 K, some in PBEsol, crystals that were too anharmonic for this method or had imaginary modes came out at 0.3 to 4 times the measured value."}, "notes": ["An element's sites are numbered in the order in which the structure lists them.", "Wavevectors q are in the reciprocal axes of the conventional cell.", "The remaining notes are on the crystal's structure and ground state.", "The gap in r²SCAN+rVV10 is typically 20 to 30% too narrow, by our tests."], "caution": "Some of these results are doubtful; see the notes after them.", "values": {"conductivity_W_per_m_K": null}, "structure": {"cell": {"a": 11.954, "b": 7.652, "c": 7.041, "beta": 92.95}, "sites": [["Mg", "2a", 0, 0, 0], ["H", "4e", 0.0917, 0.1775, 0.2608], ["H", "4e", 0.1996, 0.6045, 0.9134], ["H", "4e", 0.2065, 0.1935, 0.5426], ["H", "4e", 0.2345, 0.6973, 0.5334], ["H", "4e", 0.2601, 0.0942, -0.0019], ["H", "4e", 0.2915, 0.1991, 0.221], ["H", "4e", 0.366, 0.6904, 0.818], ["H", "4e", 0.4549, 0.1115, 0.8169], ["C", "4e", 0.1058, 0.648, 0.1567], ["C", "4e", 0.2142, 0.6647, 0.0544], ["C", "4e", 0.228, 0.1802, 0.1059], ["C", "4e", 0.3979, 0.542, 0.0757], ["C", "4e", 0.4233, 0.6052, 0.8973], ["C", "4e", 0.475, 0.0626, 0.678], ["O", "4e", 0.0257, 0.753, 0.603], ["O", "4e", 0.1017, 0.5348, 0.284], ["O", "4e", 0.1306, 0.0981, 0.1758], ["O", "4e", 0.3004, 0.5767, 0.1618]], "relaxed_in": "r²SCAN+rVV10", "starting_structure": "a measured one from the Crystallography Open Database"}, "ground_state": {"method": "r²SCAN+rVV10", "program": "dft", "energy_above_hull_meV_per_atom": 192, "magnetic_order": "none"}, "notes_on_the_results": {"notes": ["The conductivity isn't settled, since the calculation gives its phonons a mean width of 52.1% of their frequencies, counting none as over 100%, which is too wide for the method, whose limit is 8%. That width may be the method's error, since the crystal has stiff bonds, with phonons up to 3375 cm⁻¹, and where such bonds swing, as in a molecular ion, this method can overstate four-phonon scattering. Without four-phonon scattering, whose calculated rates are unsure once they are so high, the mean width would be 7.3%. The fitted force constants give no imaginary phonon.", "The solution itself came to 3.15 W/(m K), as a mean over directions. That and the figures below may be far off, and count as no values. In our tests, crystals that were too anharmonic mostly came out at 0.4 to 0.9 times their measured conductivities, but CuI at 4 times. The force constants were fitted to the forces in 70 randomly displaced supercells, with Born charges found by perturbation theory with r²SCAN.", "By direction, the solution came to 2.57 W/(m K) along a, 3.16 along b and 3.72 along c.", "The heat capacity is 2.96 MJ/(m³ K). In displacements as large as classical thermal motion's, the cubic forces are 18% of the harmonic ones. The strongest bonds set that figure, which says little of a loosely held atom. Over all the modes, most of which carry little heat, the phonons' widths are on average 52.1% of their frequencies, and would be 7.3% without four-phonon scattering. Four-phonon collisions make 51% of the scattering of those that carry the heat.", "Half of the heat is carried by phonons below 377 cm⁻¹, and nine tenths below 536, in a spectrum that reaches 3375 and whose widest gap runs from 1667 to 2982. Half is carried by free paths of over 0.40 nm, in modes that hold 1.1% of the heat capacity. Half is carried by phonons that are faster than 2.6 km/s, and half by those that live longer than 0.14 ps. These medians follow whichever modes still carry the heat, so more scattering can raise them.", "By frequency, in steps of 100 cm⁻¹ from zero, the shares of the heat are 12, 1, 4, 55, 16, 7, 0 and 1%, with 4% above 800. By branch, counted from the lowest at each wavevector, the first 6 carry 4, 6, 0, 1, 0 and 0%, and the other 216 together 89%.", "These are the 8 modes with the largest shares of the heat on this mesh of 45 wavevectors, each with its number of equivalent wavevectors, its frequency, speed and lifetime, and their joint share: branch 65 at q = (0, 1/3, 1/5), ×4, 395 cm⁻¹, 4.4 km/s, 0.23 ps, 5.9%; branch 61 at q = (1/3, 1/3, 0), ×4, 373 cm⁻¹, 4.8 km/s, 0.12 ps, 3.8%; branch 59 at q = (0, 1/3, 2/5), ×4, 339 cm⁻¹, 3.8 km/s, 0.17 ps, 3.4%; branch 62 at q = (0, 1/3, 2/5), ×4, 371 cm⁻¹, 4.1 km/s, 0.14 ps, 3.2%; branch 65 at q = (1/3, 0, 1/5), ×2, 398 cm⁻¹, 4.5 km/s, 0.23 ps, 3.0%; branch 1 at q = (0, 1/3, 0), ×2, 36 cm⁻¹, 2.2 km/s, 0.31 ps, 2.5%; branch 2 at q = (1/3, 0, −1/5), ×2, 39 cm⁻¹, 3.1 km/s, 0.27 ps, 2.4%; branch 65 at q = (0, 0, 1/5), ×2, 394 cm⁻¹, 5.1 km/s, 0.14 ps, 2.4%. The modes nearest Γ also stand for the longer waves that the mesh misses, so their shares, and those of the lowest frequencies, depend on the mesh. The four-phonon rates are sampled at random, so the lifetime and share of a mode that is scattered mostly that way can be far off.", "It would be 10% higher without four-phonon scattering, the same with one isotope of each element, and the same by relaxation times, which treat every collision as resisting the flow. Tunnelling between modes gives 99% of it, or 3.1 W/(m K), which is left out of the shares of the heat above. In grains of 100 nm, whose walls scatter every phonon, it is 3.15 W/(m K), or 100% as much. That includes 3.1 W/(m K) of tunnelling, which was calculated again with the walls' scattering added to the modes' widths. Of the heat in those grains, tunnelling aside, half is carried below 377 cm⁻¹ and nine tenths below 536, and the lowest three branches carry 10%. With tunnelling, the conductivity within such a grain is 2.57 W/(m K) along a, 3.16 along b and 3.72 along c. Tunnelling isn't calculated again for the mean values without four-phonon scattering and with one isotope of each element, but is held at 3.1 W/(m K).", "By the fitted force constants, the lowest optical mode at Γ is 61 cm⁻¹, with 70% of its kinetic energy on C (31% on C6 and 28% on C5) and 22% on H; and the lowest mode of the waves that double the cell, at q = (1/2, 0, 0), is 20 cm⁻¹, moving the atoms mostly along c, with 50% of its kinetic energy on O (15% on O1 and 15% on O2), 33% on C (12% on C3 and 10% on C1) and 11% on Mg. Under 40 cm⁻¹ the fit can be off by tens of cm⁻¹, and can hide a weak instability. A mode can be low because its atoms are heavy, so these shares needn't show which atom is held most loosely.", "At 600 K its phonons are strongly damped. Heat then also shifts their frequencies, which is left out, and can change the value by a third or more. The widths and the four-phonon share may be too high, and the conductivity too low, since the crystal has stiff bonds, with phonons up to 3375 cm⁻¹, and where such bonds swing, as in a molecular ion, this method can overstate four-phonon scattering. Hydrogen's zero-point motion is large, and its effect on the force constants is left out. In our test, r²SCAN gave LiH 1.5 times its measured conductivity, and NaH 3 times a pressed pellet's.", "In its harmonic spectrum, by frozen waves, a mode at Γ or on the zone's boundary is too soft, beside the calculation's noise, to be sure of its frequency or that it's real.", "The remaining notes are on the crystal's structure and ground state.", "Its volume ends 6% smaller than in the measured structure from which it began."]}, "run_times": {"this_property": ["Drawing of randomly displaced supercells: 21 s on 4 vCPUs (Intel Xeon).", "r²SCAN+rVV10 single point, 74 runs: from 10 s (222 atoms, 2 k-points) to 89 s (370 atoms, 6 k-points) on 16 vCPUs, summing to 39 min.", "r²SCAN DFPT permittivity and Born charges with their ground state (74 atoms, 18 k-points, further k-points of its own for the field's response): 43 s on 16 vCPUs (Intel Xeon).", "phono3py and FourPhonon, phonon Boltzmann transport with three-phonon scattering and randomly sampled four-phonon processes, after a fit of force constants to given forces (74 atoms, 45 three-phonon q-points): 42 min on 32 vCPUs (AMD EPYC).", "Together these used 33 vCPU-hours."]}}